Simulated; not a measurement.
{"material": "amorphous Zn₅₅In₁₆Sn₁₅Si₁₄ oxide", "family": "amorphous oxide semiconductors", "design": {"base": "Zn", "second": "Si", "second_percent": 14, "third": "In", "third_percent": 16, "fourth": "Sn", "fourth_percent": 15}, "nominal_atomic_percent": {"In": 6.75, "O": 57.81, "Si": 5.91, "Sn": 6.33, "Zn": 23.21}, "method": "One cell of this glass, which learned potentials quenched from the melt and DFT then relaxed. One cell's values scatter about the glass's. Springs kept the hot anions from pairing. So fast a quench leaves more disorder than a real glass has, and the composition may really crystallise or unmix. VASP then calculated the cells in r²SCAN+rVV10 at one k-point, without spin. A cell counts as relaxed if no force is over 0.15 eV/Å. A learned potential proposes how the ions follow a strain or a field, and directions in which it slides are pinned. That can leave one cell's modulus a fifth too high. The moduli are Voigt's averages, an upper bound. Neighbours are counted within 1.32 times the cation's usual distance to its three nearest anions, and their means are over the cations. The mean bond length averages each kind of bond's median. The formation energy is from the elements' crystals and molecules, whose runs had their own cutoff and k-meshes, with no correction. The electrons' responses are plain r²SCAN's. The spectrum is of independent electrons on a finer mesh, with the empty bands raised by HSE06's shift. Tauc's line is fitted where α is 30,000 to 200,000 per cm, and no gap is given where it ends well below the cells' lowest transitions. The index is at 633 nm, from ε∞ in a finite field, with that spectrum's dispersion.", "check_against_measurements": {"summary": "Against measurements on dense films and bulk glasses of oxides and oxynitrides, this method's mean error, and its root-mean-square error in a change, were: density 1% low and 5% (45 cases); Young's modulus 18% low and 21% (29 cases); index 1% high and 3% (34 cases); dielectric constant κ 3% low and 37% (76 cases); Tauc gap 13% low and 23% (31 cases, and 1 with no value). Over amorphous materials of all sorts, they were 1% high and 2% for 50 bond lengths, and 1% high and 13% for 53 coordination numbers. No formation energy or thermal conductivity was compared.", "properties": {"density": {"bar": "met", "least_change_taken_as_resolved": "12%"}, "Young's modulus": {"bar": "missed, with an error in a change of 21% (23% among films), against a bar of 11% and 64% for predicting no change", "least_change_taken_as_resolved": "26%"}, "refractive index": {"bar": "missed, with an error in a change of 4.1% among films, against a bar of 3.5% and 19% for predicting no change", "least_change_taken_as_resolved": "7%"}, "dielectric constant κ": {"bar": "missed, with an error in a change of 37% (45% among films), against a bar of 15% and 90% for predicting no change", "least_change_taken_as_resolved": "57%"}, "mean bond length": {"bar": "missed, with an error in a change of 2.7% among films, against a bar of 2% and 22% for predicting no change", "least_change_taken_as_resolved": "4%"}, "mean coordination number": {"bar": "missed, with an error in a change of 13% (15% among films), against a bar of 10% and 69% for predicting no change", "least_change_taken_as_resolved": "17%"}}}, "atoms_in_the_cell": {"In": 8, "O": 57, "Si": 5, "Sn": 6, "Zn": 23}, "density_g_per_cm3": 5.619, "youngs_modulus_gpa": 99.234, "mean_coordination": 4.667, "mean_bond_length_angstrom": 1.999, "formation_energy_ev_per_atom": -1.851, "bulk_modulus_gpa": 100.287, "shear_modulus_gpa": 37.164, "failures": [], "structure_from_the_learned_potential": {"cubic_cell_side_angstrom": 10.784, "positions_angstrom": {"In": [[2.939, 1.555, 6.974], [0.47, 2.821, 0.531], [8.317, 2.513, 9.531], [6.744, 10.318, 3.337], [6.033, 4.277, 6.761], [10.387, 1.251, 7.739], [9.787, 6.814, 0.226], [9.596, 8.232, 3.504]], "O": [[4.274, 10.598, 10.707], [10.393, 10.414, 6.404], [10.324, 0.846, 1.316], [4.261, 3.806, 2.989], [4.531, 3.106, 7.661], [1.044, 7.05, 10.433], [5.116, 5.862, 4.07], [7.081, 10.37, 0.23], [8.126, 0.534, 4.444], [2.393, 4.927, 8.173], [9.658, 8.796, 10.567], [1.425, 3.599, 2.764], [2.124, 4.129, 0.071], [10.423, 2.859, 9.321], [4.348, 0.002, 7.465], [5.682, 1.095, 2.359], [7.656, 4.019, 8.215], [3.01, 0.024, 3.07], [8.79, 5.374, 10.026], [4.073, 8.306, 5.566], [8.203, 9.103, 2.318], [9.545, 7.302, 5.262], [9.095, 0.529, 9.196], [1.0, 2.594, 6.693], [7.671, 2.545, 0.746], [9.999, 5.305, 7.632], [6.519, 7.164, 10.587], [8.061, 3.243, 3.431], [0.589, 1.31, 4.217], [3.031, 6.288, 2.521], [8.942, 2.16, 6.396], [6.108, 8.92, 8.258], [10.705, 4.585, 4.851], [7.643, 6.611, 7.9], [1.543, 7.282, 6.962], [10.574, 6.811, 2.217], [6.809, 8.411, 5.086], [5.185, 10.711, 4.786], [6.41, 2.321, 5.81], [5.344, 8.835, 2.396], [7.256, 4.958, 1.821], [1.654, 10.087, 8.931], [6.5, 1.453, 9.284], [4.562, 2.791, 0.168], [1.78, 9.265, 1.247], [9.767, 4.011, 1.485], [5.086, 5.138, 9.653], [2.059, 1.495, 1.047], [7.466, 5.033, 5.413], [5.081, 6.131, 7.016], [3.217, 2.254, 5.061], [2.455, 2.067, 8.92], [3.768, 7.739, 9.103], [7.185, 0.128, 6.899], [0.356, 9.657, 3.856], [2.724, 5.075, 4.911], [2.002, 10.499, 5.867]], "Si": [[3.677, 5.241, 3.558], [8.227, 3.612, 1.869], [8.575, 5.377, 8.418], [7.698, 1.272, 5.787], [0.532, 10.725, 5.118]], "Sn": [[1.138, 0.187, 2.318], [5.793, 1.223, 0.384], [5.672, 9.525, 6.354], [1.499, 3.236, 4.744], [3.562, 3.763, 9.4], [5.627, 6.962, 8.785]], "Zn": [[4.46, 1.649, 3.751], [1.794, 7.18, 1.459], [9.022, 10.432, 0.604], [0.7, 4.047, 8.144], [2.553, 0.658, 10.161], [0.751, 9.073, 10.273], [0.085, 5.007, 2.877], [3.778, 9.682, 1.613], [2.15, 6.677, 8.914], [5.265, 7.729, 3.988], [3.371, 9.819, 4.629], [8.959, 3.75, 5.182], [7.431, 10.309, 8.948], [6.722, 8.581, 0.979], [3.294, 6.502, 6.307], [5.668, 1.511, 7.583], [7.762, 6.925, 5.914], [6.53, 4.591, 3.683], [4.07, 9.6, 9.02], [3.123, 3.24, 1.535], [0.093, 6.251, 6.114], [1.391, 9.152, 7.26], [6.195, 5.301, 0.36]]}}, "structure_relaxed_by_dft": {"cubic_cell_side_angstrom": 10.736, "positions_angstrom": {"In": [[2.952, 1.542, 6.912], [0.459, 2.853, 0.547], [8.301, 2.489, 9.421], [6.737, 10.302, 3.322], [5.994, 4.251, 6.7], [10.529, 1.074, 7.883], [9.7, 6.745, 0.256], [9.543, 8.222, 3.519]], "O": [[4.228, 10.589, 10.657], [10.326, 10.32, 6.371], [10.241, 0.871, 1.336], [4.25, 3.806, 2.946], [4.505, 3.083, 7.591], [0.995, 7.06, 10.368], [5.105, 5.828, 4.075], [7.007, 10.317, 0.24], [8.175, 0.488, 4.448], [2.375, 4.91, 8.096], [9.483, 8.712, 10.492], [1.41, 3.602, 2.741], [2.109, 4.147, 0.05], [10.408, 2.811, 9.288], [4.337, 10.724, 7.435], [5.689, 1.126, 2.347], [7.595, 4.008, 8.152], [2.996, 0.031, 3.036], [8.734, 5.304, 9.988], [4.06, 8.276, 5.536], [8.17, 9.074, 2.307], [9.522, 7.281, 5.262], [9.059, 0.489, 9.233], [1.017, 2.549, 6.653], [7.657, 2.533, 0.713], [9.95, 5.277, 7.601], [6.469, 7.091, 10.568], [8.076, 3.202, 3.424], [0.577, 1.32, 4.18], [3.044, 6.31, 2.49], [8.985, 2.083, 6.476], [6.086, 8.867, 8.244], [10.651, 4.556, 4.855], [7.606, 6.607, 7.886], [1.533, 7.267, 6.94], [10.527, 6.81, 2.222], [6.802, 8.372, 5.048], [5.177, 10.68, 4.764], [6.468, 2.275, 5.806], [5.32, 8.809, 2.386], [7.205, 4.92, 1.826], [1.267, 10.258, 8.807], [6.481, 1.442, 9.225], [4.557, 2.809, 0.152], [1.745, 9.266, 1.17], [9.723, 4.056, 1.472], [5.02, 5.118, 9.611], [2.036, 1.51, 1.021], [7.462, 4.996, 5.399], [5.063, 6.108, 6.979], [3.23, 2.27, 5.011], [2.454, 2.035, 8.866], [3.736, 7.742, 9.058], [7.197, 0.053, 6.88], [0.374, 9.614, 3.829], [2.699, 5.072, 4.871], [1.984, 10.479, 5.843]], "Si": [[3.665, 5.238, 3.527], [8.2, 3.584, 1.859], [8.525, 5.353, 8.381], [7.761, 1.212, 5.813], [0.501, 10.691, 5.09]], "Sn": [[1.121, 0.208, 2.297], [5.785, 1.249, 0.372], [5.655, 9.467, 6.317], [1.489, 3.218, 4.721], [3.527, 3.739, 9.33], [5.593, 6.909, 8.758]], "Zn": [[4.441, 1.656, 3.699], [1.777, 7.18, 1.437], [8.958, 10.403, 0.599], [0.68, 3.996, 8.059], [2.484, 0.607, 10.095], [0.623, 9.059, 10.193], [0.061, 5.013, 2.904], [3.766, 9.64, 1.596], [2.126, 6.646, 8.881], [5.248, 7.692, 3.954], [3.352, 9.795, 4.605], [8.934, 3.669, 5.234], [7.445, 10.206, 8.916], [6.716, 8.519, 0.981], [3.272, 6.472, 6.282], [5.676, 1.497, 7.528], [7.741, 6.892, 5.899], [6.538, 4.57, 3.684], [4.254, 9.566, 9.03], [3.109, 3.238, 1.506], [0.114, 6.212, 6.089], [1.295, 9.115, 7.2], [6.108, 5.23, 0.384]]}}, "run_times": ["melt and quench on the learned potential PET-MAD-S 1.6 (with VASP's single points, to correct its pressure), 6 runs (97 to 102 atoms): 2,104 to 3,759 s each on 16 vCPUs (AMD EPYC, Intel Xeon).", "r²SCAN+rVV10 relaxation in VASP, 6 runs (97 to 102 atoms): 650 to 3,074 s each on 16 vCPUs (AMD EPYC, Intel Xeon).", "r²SCAN response to a field in VASP, 4 runs (97 to 102 atoms): 1,367 to 4,807 s each on 16 vCPUs (AMD EPYC, Intel Xeon).", "r²SCAN+rVV10 force constants in VASP, 4 runs (97 to 102 atoms): 1,511 to 2,355 s each on 16 vCPUs (Intel Xeon).", "r²SCAN+rVV10 elastic constants in VASP, 6 runs (97 to 102 atoms): 2,117 to 4,801 s each on 16 vCPUs (AMD EPYC, Intel Xeon).", "HSE06 levels in VASP, 4 runs (97 to 102 atoms): 246 to 339 s each on 16 vCPUs (AMD EPYC, Intel Xeon).", "r²SCAN optical spectrum in VASP, 4 runs (97 to 102 atoms): 1,626 to 2,179 s each on 16 vCPUs (AMD EPYC, Intel Xeon)."]}